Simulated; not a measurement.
{"formula": "LaOs4Sb12", "space_group": "Im-3", "property": "the elastic constants, and the bulk, shear and Young's moduli, in a hybrid", "method": {"name": "small strains in a hybrid, starting from the crystal as relaxed in r²SCAN0", "program": "dft", "run_in": "r²SCAN0", "as_run": ["The DFT code strained the relaxed crystal in r²SCAN0. Its stresses are corrected for a coarse k-mesh by runs of r²SCAN. r²SCAN has next to no gap there, so a second coarse mesh checks that correction. With unscreened exchange a metal's shear constants may be further off."], "in_general": "The crystal is strained slightly along each independent direction, in the hybrid that relaxed it and its own magnetic order. Each cell's atoms are relaxed on a coarse k-mesh, and r²SCAN's change of stress on a fine one corrects for that, except in a magnetic or correlated insulator, or where a strain nearly closes r²SCAN's gap. The moduli are Hill's means at 0 K. The DFT code relaxes the crystal and each strained cell's atoms, and gives the stresses. Our own scripts combine them and fit the constants.", "caveats": ["Those differ slightly, which adds to the error of any difference between the runs, and can by itself fail a check."]}, "notes": ["The DFT code strained the relaxed crystal in r²SCAN0. Its stresses are corrected for a coarse k-mesh by runs of r²SCAN. r²SCAN has next to no gap there, so a second coarse mesh checks that correction. With unscreened exchange a metal's shear constants may be further off."], "structure": {"cell": {"a": 9.284}, "sites": [["La", "2a", 0, 0, 0], ["Os", "8c", 0.25, 0.25, 0.25], ["Sb", "24g", 0, 0.1569, 0.3412]], "relaxed_in": "r²SCAN0", "starting_structure": "a calculated one from the Materials Project"}, "values": {"bulk_modulus_in_GPa": 125, "shear_modulus_in_GPa": 68, "Young's_modulus_in_GPa": 172}, "notes_on_the_results": {"notes": ["Elastic constants in GPa (atoms relaxed under strains of about 2%): C₁₁ = 256, C₁₂ = 59.8, C₄₄ = 52.7.", "A polycrystal, by Hill's mean: bulk modulus 125 GPa, shear modulus 67.8 GPa, Young's modulus 172 GPa, Poisson's ratio 0.27.", "With 27 k-points on the coarse mesh in place of 8, the bulk and shear moduli are 125 and 69.6 GPa, and single strains' stiffnesses move by up to 5%.", "Held at r²SCAN0's lattice and not its own, and with its atoms relaxed, r²SCAN gives a bulk modulus of 126 GPa and a shear modulus of 64.7 GPa."], "on_the_method": {"caveats": ["With 27 k-points on the coarse mesh in place of 8, the bulk and shear moduli are 125 and 69.6 GPa, and single strains' stiffnesses move by up to 5%."]}}, "run_times": {"this_calculation": ["r²SCAN relaxation in a fixed cell for the elastic constants, 3 runs (17 atoms, 7×7×7 k-mesh): from 27 s (3 steps) to 2.1 min (5 steps) on 16 vCPUs (AMD EPYC), summing to 4.4 min.", "r²SCAN0 relaxation in a fixed cell for the elastic constants, 2 runs (17 atoms, 2×2×2 k-mesh, 5 steps): 5.9 to 10 min each on 16 vCPUs.", "r²SCAN single point for the elastic constants, 4 runs (17 atoms): from 6 s (2×2×2 k-mesh) to 8 s (3×3×3 k-mesh) on 4 vCPUs (AMD EPYC), summing to 28 s.", "r²SCAN single point for the elastic constants, 2 runs (17 atoms, 7×7×7 k-mesh): 23 to 27 s each on 16 vCPUs (AMD EPYC).", "r²SCAN0 single point for the elastic constants, 2 runs (17 atoms, 3×3×3 k-mesh): 2.7 to 3.5 min each on 16 vCPUs.", "Together these used 7.4 vCPU-hours."]}}